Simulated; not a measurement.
{"formula": "Cd", "space_group": "P6_3/mmc", "property": "sound speeds, the Debye temperature, and rough estimates of the thermal conductivity", "method": {"name": "Christoffel's equation for sound, starting from the crystal as relaxed in revTPSS", "program": "VASP 6.6.1", "run_in": "revTPSS", "by_quantity": ["Debye temperature, longitudinal speed of sound, transverse speed of sound: revTPSS, from the elastic constants"], "in_general": "The elastic constants, from strained cells in the ground state's own method, give the speeds and the Debye temperature. Cahill's model gives the conductivity of a glass, and Slack's formula a rough one for the crystal, with no scattering calculated and the anharmonicity guessed from Poisson's ratio. In our test on 51 measured crystals, with r²SCAN's elastic constants, Slack's was typically off by a factor of 2.6, either way. The ground state's own program gives the stresses. Our own scripts fit the elastic constants to them, and apply the published formulas."}, "structure": {"cell": {"a": 2.962, "c": 5.472}, "sites": [["Cd", "2c", "1/3", "2/3", 0.25]], "relaxed_in": "revTPSS", "starting_structure": "a measured one from the Crystallography Open Database"}, "values": {"longitudinal_sound_speed_of_a_polycrystal_in_km/s": 3.33, "shear_sound_speed_of_a_polycrystal_in_km/s": 1.79, "Debye_mean_of_the_sound_speeds_in_km/s": 1.95, "highest_sound_speed_in_any_direction_in_km/s": 3.87, "lowest_sound_speed_in_any_direction_in_km/s": 1.58, "acoustic_impedance_of_a_polycrystal_in_MRayl": 29.9, "Debye_temperature_from_the_elastic_constants_in_K": 212, "least_lattice_thermal_conductivity_at_300_K_by_Cahill's_model_in_W/(m_K)": 0.49, "lattice_thermal_conductivity_at_300_K_by_Slack's_formula_in_W/(m_K)": null}, "notes_on_the_results": {"notes": ["Sound, from the elastic constants by VASP's revTPSS: in a polycrystal 3.33 km/s lengthwise and 1.79 in shear, from a bulk modulus of 61.2 GPa, a shear modulus of 28.8 GPa and a density of 8.98 g/cm³. Its acoustic impedance is 29.9 MRayl.", "The three waves' speeds in km/s are 3.87, 2.19 and 1.58 along a; 2.63, 1.58 and 1.58 along c. Over all directions they range from 1.58 to 3.87.", "Debye temperature: 212 K, from a mean speed of 1.95 km/s, which is over the single crystal's directions and weights the slowest waves most.", "Cahill's model gives 0.49 W/(m K) at 300 K for the conductivity that its lattice would have as a glass, which is roughly the least that it could have.", "In revTPSS it is a metal, whose electrons carry and scatter heat, so Slack's estimate is left out."]}, "run_times": {"this_calculation": ["The learned potential PET-OMat, finite-difference Hessian to precondition DFT's relaxation, 4 runs (2 atoms): 1 to 8 s each on 4 vCPUs (Intel Xeon), summing to 18 s.", "VASP, revTPSS relaxation in a fixed cell for the elastic constants, 2 runs (2 atoms, 11,760 k-points, 1 step): 58 to 59 s each on 16 vCPUs (AMD EPYC).", "VASP, revTPSS relaxation in a fixed cell for the elastic constants, 2 runs (2 atoms, 11,760 k-points): 8.4 min (3 steps) and 9.3 min (2 steps) on 32 vCPUs.", "Together these used 10 vCPU-hours."]}}